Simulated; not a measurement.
{"formula": "C4H6N2O", "space_group": "Fdd2", "property": "band gap", "method": {"name": "HSE06, without phonons or spin–orbit coupling, but for the values that name the coupling", "program": "dft", "known_error": "In our tests on crystals of molecules or rare-gas atoms, HSE06's gap was 2 to 4.6 eV narrower than our G₀W₀'s and 3.8 narrower than one measured band gap, though 0.3 above one edge of absorption."}, "values": {"band_gap_eV": 5.09, "gap_type": "direct", "valence_top_at": "Γ", "conduction_bottom_at": "Γ", "least_direct_gap_eV": 5.09, "band_gap_with_spin_orbit_eV": 5.09}, "structure": {"cell": {"a": 11.741, "b": 16.549, "c": 9.431}, "sites": [["C", "16b", -0.0017, 0.1847, 0], ["C", "16b", 0.0412, 0.1854, 0.5501], ["C", "16b", 0.0818, 0.1005, 0.5535], ["C", "16b", 0.0801, 0.2517, 0.4744], ["H", "16b", 0.0486, 0.0669, 0.4625], ["H", "16b", 0.0537, 0.0701, 0.6501], ["H", "16b", 0.1184, 0.3279, 0.1636], ["H", "16b", 0.0756, 0.3474, 0.7976], ["H", "16b", 0.1048, 0.4336, 0.3894], ["H", "16b", 0.0962, 0.0043, 0.1564], ["O", "16b", 0.0025, 0.1114, 0.9573], ["N", "16b", 0.0525, 0.2927, 0.1224], ["N", "16b", 0.0791, 0.2151, 0.0882]], "relaxed_in": "r²SCAN+rVV10", "starting_structure": "a measured one from the Crystallography Open Database"}, "ground_state": {"method": "r²SCAN+rVV10", "program": "dft", "energy_above_hull_meV_per_atom": 198, "band_gap_eV": 4.17, "magnetic_order": "none"}, "notes_on_the_results": {"notes": ["Spin–orbit coupling doesn't change the gap in r²SCAN on this structure, and so is taken not to change HSE06's.", "The remaining notes are on the crystal's structure and ground state.", "Its volume ends 7% smaller than in the measured structure from which it began. The calculation leaves out thermal and zero-point expansion.", "Another structure of this formula, in space group C2/c, made of separate C₄H₆ON₂ molecules whose atoms are bonded differently, lies 5 meV per atom below the crystal."]}, "run_times": {"this_property": ["HSE06 single point with band energies (52 atoms, 16 k-points, bands at 2 k-points): 41 s on 16 vCPUs (AMD EPYC).", "r²SCAN single point (52 atoms, 3×3×3 k-mesh): 22 s on 4 vCPUs (AMD EPYC).", "r²SCAN single point (52 atoms, 96 k-points): 16 s on 16 vCPUs (AMD EPYC).", "r²SCAN single point with band energies, 2 runs (52 atoms, 3×3×3 k-mesh): 9 s (bands at 9 k-points) and 17 s (bands at 31 k-points) on 16 vCPUs (AMD EPYC).", "r²SCAN+SOC single point with band energies (52 atoms, 3×3×3 k-mesh, with a search for the band edges over many further k-points): 58 s on 16 vCPUs (AMD EPYC).", "Together these used 39 vCPU-minutes.", "Of these, the runs added for a study of the band edges with spin–orbit coupling (methods run: r²SCAN, r²SCAN+SOC) used 28 vCPU-minutes.", "A calculation may also rest on runs that weren't added for it."]}}